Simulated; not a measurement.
{"formula": "URh3B", "space_group": "Pm-3m", "property": "optical response and colour of a metal", "method": {"name": "r²SCAN", "program": "dft", "known_error": "In our tests on 21 metals, its reflectance near 633 nm missed the measured one by 4 percentage points in the median, but by 19 to 28 in copper, TiN and AuAl₂, and in an earlier test by 38 in VN."}, "notes": ["The spectrum is that of independent particles, without local fields or spin–orbit coupling. The free electrons' damping isn't calculated, but taken as 0.1 eV. The transitions between bands are smeared by 0.1 eV, and their lifetimes, which would smooth peaks and dips, are left out.", "A reflectance is a flat surface's at normal incidence, and the colour is that of its mirror reflection in daylight. They and ε are means over polarisations. The film is free-standing and has that mean ε, and the sunlight is AM1.5G. The sphere is far smaller than the wavelength, and a value for a range is a mean over photon energy. The dip is the lowest clear local minimum from 390 to 750 nm, and its place is only rough.", "These are the figures of the magnetic order that is given, and can change much with that order. The plasma energy and colour can be far off if the moments are false. Correlation, which makes the electrons of a narrow f band heavier, is left out, so the real plasma energies are probably lower. r²SCAN misplaces the f levels of uranium, so the transitions from or to them are unreliable.", "The lowest plasmon is taken as the first energy at which ε₁ rises through zero with an ε₂ under 2, or under 5 if that zero is sharp. The strongest peak of energy loss can lie far higher. Over 8 eV ε₁ often grazes zero, so the plasmon can be many eV wide, and another zero could have counted. Its energy hasn't been tested against measurement.", "The remaining notes are on the crystal's structure and ground state.", "A partly filled 5f shell has several states in r²SCAN, and a calculation can end in one that is up to 0.1 eV per atom above the lowest, with another gap and another ranking of the magnetic orders. In our tests, r²SCAN's volumes for metals with moments on uranium ran from 4% too small to 7% too large.", "DFT can miss strong correlation in the 5f bands of uranium, so the real states at the Fermi level may be quite different.", "r²SCAN can give a metal moments that are too large, or that the real one lacks, and can choose the wrong order."], "caution": "The crystal's structure or ground state is in some doubt; see the notes after the results.", "structure": {"cell": {"a": 4.206}, "sites": [["U", "1a", 0, 0, 0], ["Rh", "3c", 0, 0.5, 0.5], ["B", "1b", 0.5, 0.5, 0.5]], "relaxed_in": "r²SCAN", "starting_structure": "a calculated one from the Materials Project"}, "values": {"unscreened_plasma_energy_of_free_electrons_eV": 2.79, "lowest_plasmon_eV": 13.54, "interband_onset_eV": null, "reflectance_percent": {"450 nm": 52, "550 nm": 47, "633 nm": 53, "650 nm": 54}, "permittivity_at_633_nm": {"ε1": 6.7, "ε2": 24}, "dip_in_reflectance": {"wavelength_nm": 530, "reflectance_percent": 47}, "interband_ε2": {"0.5 eV": 27, "0.75 eV": 13, "1 eV": 14, "1.25 eV": 19, "1.5 eV": 28, "2 eV": 22, "3 eV": 22, "5 eV": 14}, "colour_CIELAB": {"L*": 75, "a*": 5, "b*": -3, "C*": 5}, "sunlight_absorbed_by_an_opaque_piece_percent": 48, "daylight_through_a_10_nm_film_percent": 22, "absorption_of_a_small_sphere_in_water_um2_per_um3": {"400 to 700 nm": 9.4, "700 to 1350 nm": 2.8}, "mean_interband_ε2_from_800_to_2500_nm": 18}, "ground_state": {"method": "r²SCAN", "program": "dft", "energy_above_hull_meV_per_atom": 12, "magnetic_order": "ferromagnetic"}, "notes_on_the_results": {"notes": ["The mean ε₁ first rises through zero at 0.67 eV, but with an ε₂ of 18 that is too damped to count as a plasmon. The lowest zero that is sharp, or has little loss, is the plasmon at 13.54 eV.", "Up to 8 eV, the mean ε₂ of the transitions between bands has local peaks of 34 at 1.7 eV and 23 at 2.8 eV. It is already over 1 at 0.3 eV, the lowest energy that is looked at, so no onset is given. A clear window, in which it stays under 1 just above the plasmon, is looked for only where the plasmon lies under 5 eV.", "The absorption of a small sphere of it in water has no strong, clear peak between 0.5 and 5 eV, but rises to 36 μm² per μm³ by 5 eV. The sphere's plasmon needs ε₁ near −3.5 and a small ε₂.", "The remaining notes are on the crystal's structure and ground state.", "The ground state's moments on uranium are the spins alone, without the orbital moments that spin–orbit coupling brings. The real moments on uranium, and their order, may be quite different, and in many such metals they vanish."]}, "run_times": {"this_property": ["r²SCAN single point with independent-particle optics (5 atoms, 1,372 k-points, 51 empty bands, spin-polarised): 4.3 min on 4 vCPUs (AMD EPYC)."]}}